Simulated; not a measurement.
{"formula": "Ti3PN", "space_group": "Cmcm", "property": "electric field gradients and quadrupole couplings", "method": {"name": "r²SCAN", "program": "dft", "known_error": "In our tests on 74 crystals, 83 quadrupole couplings of various elements lay typically 10% from the measured ones, and within 25% four times in five, though small ones can be far off."}, "notes": ["The gradients are for atoms at rest. Vzz is the tensor's principal value of largest size. A coupling is the size of eQVzz/h, for the isotope's tabulated quadrupole moment Q (Stone, IAEA, INDC(NDS)-0833, 2021). A site's number counts its element's sites in the structure's order."], "caution": "Some of these results are doubtful; see the notes after them.", "values": {"sites": {"Ti1": {"Vzz_1e21_V_per_m2": -6.17, "asymmetry": 0.84, "isotope": "49Ti", "quadrupole_coupling_size_MHz": 36.9, "highest_NQR_line_MHz": 7.3}, "Ti2": {"Vzz_1e21_V_per_m2": 0.75, "asymmetry": 0.99, "isotope": "49Ti", "quadrupole_coupling_size_MHz": 4.5, "highest_NQR_line_MHz": 0.862}, "P": {"Vzz_1e21_V_per_m2": -1.36, "asymmetry": 0.07}, "N": {"Vzz_1e21_V_per_m2": -1.62, "asymmetry": 0.72, "Vzz_axis": "towards a neighbouring Ti", "isotope": "14N", "quadrupole_coupling_size_MHz": 0.801, "highest_NQR_line_MHz": 0.746}}}, "structure": {"cell": {"a": 3.195, "b": 10.114, "c": 7.788}, "sites": [["Ti", "4c", 0, 0.0592, 0.25], ["Ti", "8f", 0, 0.366, 0.0545], ["P", "4c", 0, 0.7441, 0.25], ["N", "4a", 0, 0, 0]], "relaxed_in": "r²SCAN", "starting_structure": "a calculated one, made by putting other elements into a structure from the Materials Project or the Crystallography Open Database and relaxing it with the learned potential PET-OMat"}, "ground_state": {"method": "r²SCAN", "program": "dft", "energy_above_hull_meV_per_atom": 0, "magnetic_order": "none"}, "notes_on_the_results": {"notes": ["By Löwdin's projections, N's p orbital along the axis of Vzz holds 1.44 electrons, and the two across it 1.41 each on average. These counts move charge from anions to cations, so they compare only between sites with like neighbours, and to about 0.03 electron. In our tests an imbalance of under 0.2 electron followed the gradient poorly.", "At Ti1, Ti2 and P, a coarser mesh of k-points may change the gradient by up to a quarter, or by 0.04 × 10²¹ V/m² where it is small.", "Where the asymmetry is near 1, Vzz's sign and axis say little."]}, "run_times": {"this_property": ["r²SCAN single point with electric field gradients, 2 runs (10 atoms): 13 s (1,470 k-points) and 25 s (3,456 k-points) on 16 vCPUs (AMD EPYC).", "r²SCAN single point (10 atoms, 800 k-points): 30 s on 4 vCPUs (AMD EPYC).", "Together these used 12 vCPU-minutes."]}}